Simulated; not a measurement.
{"formula": "HgSe", "space_group": "P3_221", "property": "piezoelectric response", "method": {"name": "r²SCAN+rVV10, from the Berry phases and stresses of strained cells, the Born charges and the vibrations at Γ, at 0 K, with the response to a field in r²SCAN", "program": "dft", "known_error": "In our tests of r²SCAN on three crystals like wurtzite, d₃₃ was 2 to 20% from the measured one, and a soft crystal's coefficients, or those whose electrons' and atoms' parts largely cancel, can be much further off."}, "notes": ["The coefficients are the independent ones of one domain, in Voigt's notation, with x along a and y in the plane of a and b. e is for a held strain, and d for a free crystal.", "The values leave out spin–orbit coupling.", "The remaining notes are on the crystal's structure and ground state.", "Without spin–orbit coupling, a narrow gap in r²SCAN+rVV10 of a compound of Sb, Te, Hg or Tl can be too wide as well as too narrow."], "values": {"largest_longitudinal_e_C_per_m2": 0.35, "largest_longitudinal_d_pC_per_N": 29.0, "largest_shear_d_pC_per_N": 68.3, "size_of_hydrostatic_d_pC_per_N": 0.0, "largest_longitudinal_g_mV_m_per_N": 130, "largest_thickness_coupling_k2_percent": 1.6, "largest_shear_thickness_coupling_k2_percent": 12.3, "largest_clamped_film_e31f_C_per_m2": 0.86, "largest_harvesting_figure_GPa": 4.1, "e_C_per_m2": {"e11": 0.35, "e14": -0.45}, "d_pC_per_N": {"d11": 29.0, "d14": -53.3}, "elastic_constants_GPa": {"C11": 41.9, "C12": 10.7, "C13": 19.3, "C33": 51.6, "C44": 19.6, "C14": 10.3}}, "structure": {"cell": {"a": 4.298, "c": 9.795}, "sites": [["Hg", "3a", 0.304, 0, "2/3"], ["Se", "3b", 0.4857, 0, "1/6"]], "relaxed_in": "r²SCAN+rVV10", "starting_structure": "a calculated one from the Materials Project"}, "ground_state": {"method": "r²SCAN+rVV10", "program": "dft", "energy_above_hull_meV_per_atom": 0, "magnetic_order": "none"}, "notes_on_the_results": {"notes": ["The longitudinal e is largest in size along a, at +0.35 C/m². Of that, +0.12 comes from the electrons with the atoms held, and +0.23 from the atoms' shifts, to which the vibration at 78 cm⁻¹ (82% Se and 18% Hg, by kinetic energy) gives +0.16.", "A plate's most nearly longitudinal thickness vibration has a coupling k² of up to 1.6%, with the plate's normal along a. Along it, the static permittivity with the cell held is 20.2, and the stiffness against stretching is 42 GPa. A shear thickness vibration's k² is up to 12.3%, with the normal along (x, y, z) = (0.00, −0.85, 0.52).", "In a film that its substrate holds in the plane, the transverse coefficient e₃₁,f, which is the charge on its faces for a stretch in the plane, is up to 0.86 C/m² in size, with the film's normal along a. The harvesting figure e₃₁,f²/ε is up to 4.1 GPa, with the normal along a, where the film's relative permittivity is 20.5.", "In size, the largest longitudinal d is 29.0 pC/N, along a. The largest voltage coefficient g of a plate with electrodes on its faces, which is d over the free crystal's permittivity, both along its normal, is 130 mV m/N, along a. The largest shear coefficient of any cut is 68.3 pC/N in size, with the field along (x, y, z) = (0.00, −0.93, 0.36), and the shear in a plane that contains the field. The crystal isn't polar, so an equal pressure on all sides gives no polarisation."]}, "run_times": {"this_property": ["r²SCAN+rVV10 finite-difference Γ-point phonons with their ground state (6 atoms, 196 k-points): 70 s on 16 vCPUs (AMD EPYC).", "r²SCAN DFPT permittivity and Born charges with their ground state (6 atoms, 196 k-points, 256-point k-mesh for the field's response in a reduced basis): 2.9 min on 16 vCPUs (Intel Xeon).", "r²SCAN+rVV10 single point with Berry-phase polarisation, 5 runs (6 atoms, 256 k-points): 66 s to 1.7 min each on 4 vCPUs, summing to 7.4 min.", "Together these used 94 vCPU-minutes."]}}